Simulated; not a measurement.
{"formula": "BaAg2MgV2O8", "space_group": "P-3", "property": "point defect", "of": {"defect": "Ba on Ag's site"}, "method": {"name": "HSE06 supercell at one k-point, with the atoms held where r²SCAN left them after a search in PBEsol, and corrected for its size", "program": "VASP 6.6.1, with our DFT code for the band gap and the permittivities, and pydefect 0.10.1 for the correction"}, "notes": ["Charges from +1 to −3 were calculated, in a supercell of 84 atoms whose images lie 9.5 Å apart. There, at one mean-value k-point, away from Γ, VASP relaxed 18 defect structures with PBEsol, and then, with r²SCAN, the best at each charge that the defect held. A relaxation stops, often at its first step in the second functional, once it is predicted to gain under 4 meV more in the first or 8 meV in the second, and that gain is counted. One that runs out of steps may have up to 50 meV left. The size correction (after Kumagai and Oba) uses a static permittivity of 10.4 to 16.7 by axis.", "In such a compound of V, HSE06's gap may be too wide as well as too narrow, and the levels' depths err with it.", "The remaining notes are on the crystal's structure and ground state.", "r²SCAN puts Cu's and Ag's filled d levels too high, so such a compound's gap is typically 0.8 to 1.5 eV too narrow, and can close."], "caution": "Some of these results are doubtful; see the notes after them.", "values": {"host_band_gap_eV": 4.42, "stable_charges": null, "transition_levels": [{"charges": "+1/0", "above_valence_band_eV": 3.21, "below_conduction_band_eV": 1.22}, {"charges": "0/-1", "above_valence_band_eV": null, "below_conduction_band_eV": null}, {"charges": "-1/-2", "above_valence_band_eV": null, "below_conduction_band_eV": null}]}, "structure": {"cell": {"a": 5.509, "c": 7.215}, "sites": [["Ag", "2d", "1/3", "2/3", 0.3175], ["Ba", "1a", 0, 0, 0], ["Mg", "1b", 0, 0, 0.5], ["V", "2d", "1/3", "2/3", 0.7489], ["O", "2d", "1/3", "2/3", 0.9815], ["O", "6g", 0.0897, 0.3331, 0.6757]], "relaxed_in": "r²SCAN", "starting_structure": "a calculated one from the Materials Cloud three-dimensional crystals database, as copied in the data set Massive Atomic Diversity"}, "ground_state": {"method": "r²SCAN", "program": "our DFT code", "energy_above_hull_meV_per_atom": 0, "magnetic_order": "none"}, "notes_on_the_results": {"notes": ["VASP then ran HSE06 on four of the defect's structures and on the perfect cell, with the atoms held. Those are the states that were stable in r²SCAN or might become so, and the hybrid hasn't tested any other charge. The valence-band top is the perfect cell's highest level, moved by r²SCAN's step from its k-point to the true top, and the gap of 4.4 eV is HSE06's by our DFT code.", "The study in r²SCAN has these doubts. At a charge of −1, but for the move of the conduction-band bottom to HSE06's, electrons are bound hardly more deeply than in the perfect crystal, if at all, and may lie on the host. So that charge isn't counted. Whether a charge more negative than 0 is stable isn't known, since that turns on an energy that this method can't give. The hybrid ran only on its structures, so a level beside a charge of −1 isn't settled here either.", "As the Fermi level rises through the gap, the defect's charge seems to go from +1 to 0, then −1, then −2. (+1/0) lies 3.21 eV above the valence-band top and 1.22 eV below the conduction-band bottom. (0/−1) isn't settled, and came out 3.34 eV above the valence-band top and 1.08 eV below the conduction-band bottom. (−1/−2) isn't settled, and came out 3.78 eV above the valence-band top and 0.65 eV below the conduction-band bottom.", "Counting from the valence-band top, the study from r²SCAN's energies, in the same gap, has (+1/0) at 3.54 eV; (0/−1) at 3.75 eV; (−1/−2) at 3.99 eV. Not all of that study's levels are settled.", "At a charge of +1, it has 10 O at 2.54 to 3.02 Å and 1 V at 3.10 Å, where Ag had 10 O at 2.33 to 3.18 Å and 1 V at 3.11 Å. At a charge of 0, with one unpaired electron and 92% of the atoms' spin on one V, it has 10 O at 2.56 to 3.05 Å and 1 V at 3.08 Å, where Ag had 7 O at 2.33 to 3.18 Å and 1 V at 3.11 Å, and lies 0.3 Å off the site. At a charge of −1, with two unpaired electrons and 94% of the atoms' spin on two V, it has 10 O at 2.56 to 3.07 Å and 1 V at 3.11 Å, where Ag had 9 O at 2.33 to 3.18 Å and 1 V at 3.11 Å, and lies 0.3 Å off the site. At a charge of −2, with one unpaired electron and 95% of the atoms' spin on three V, it has 9 O at 2.53 to 3.08 Å, where Ag had 7 O at 2.33 to 3.18 Å, and lies 0.3 Å off the site.", "At a charge of −1, HSE06 leaves a force of 1.1 eV/Å, net of any in the perfect cell, on an atom, so that state might gain up to some tenths of an eV by relaxing.", "Each charge's spin was chosen at a k-point that splits degenerate levels, and in PBEsol unless another came close there, so a higher one may be the true one. This Ba has its usual valence at a charge of +1, so at −2 the last electrons may be trapped on the host's atoms beside it. Only the nearest neighbours are listed, so longer bonds may be left out."], "on_the_method": {"known_error": "This sort of defect wasn't checked systematically, but donors' levels deeper than 0.1 eV were 0.3 eV from measured ones on average, and anion vacancies' 0.5 eV."}}, "run_times": {"this_property": ["Our DFT code, r²SCAN single point (14 atoms, 4×4×4 k-mesh): 8 s on 4 vCPUs (AMD EPYC).", "Our DFT code, HSE06 single point with band energies (14 atoms, 24 k-points, bands at 2 k-points): 29 s on 16 vCPUs (AMD EPYC).", "Our DFT code, r²SCAN single point with band energies (14 atoms, 108 k-points, bands at 4 k-points): 10 s on 4 vCPUs (AMD EPYC).", "Our DFT code, r²SCAN DFPT Γ-point phonons, permittivity and Born charges with their ground state (14 atoms, 4×4×4 k-mesh, further k-points of its own for the field's response): 22 s on 16 vCPUs (AMD EPYC).", "Our DFT code, r²SCAN DFPT Γ-point phonons with their ground state (14 atoms, 192 k-points): 46 s on 16 vCPUs (AMD EPYC).", "pydefect, finite-size charge corrections, 22 runs: 2 to 3 s each on 4 vCPUs, summing to 55 s.", "Its runs, timed or not, include those on the perfect crystal, and the semilocal search for the defect's structures."]}}